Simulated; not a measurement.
{"formula": "La3Pt7Ga4", "space_group": "C2/m", "property": "relaxed structure and formation energy", "method": {"name": "r²SCAN", "program": "our DFT code", "known_error": "On alloys and other crystals with few anions or none in our tests, it missed measured formation enthalpies by 0.05 eV per atom and volumes by 1.5% on average. Its competing phases and elements may have used any of our builds. Put on one zero, their energies agreed within 0.13 meV per atom in nine of ten, but about one magnetic run in fifty ended in another state."}, "notes": ["A learned potential took the relaxation's first steps, and DFT finished it. No distortion of lower symmetry was looked for, except any that an order of spins or orbitals brings, so the crystal may be unstable against one.", "The values with spin–orbit coupling rest on a further run, with no atom moved. All the others leave it out. In our tests on six compounds, our DFT code and VASP differed by 0.01 eV per atom on average in the coupling's effect on the formation energy.", "The hull is built from a list of measured and predicted phases of these elements, in the same method. Most of those were relaxed by a learned potential and then loosely by DFT, which in a few left the potential's cell as it was.", "In our tests the cohesive energies of 22 transition metals missed by 0.4 eV per atom on average, and a compound carries its elements' errors in proportion.", "The states at the Fermi level are averaged over about 0.1 eV.", "A label such as La1 counts that element's sites, in the structure's order.", "The formation energy is relative to double hcp La, fcc Pt and α-Ga.", "Our list of phases has no other structure of this formula, so none was compared."], "values": {"formation_energy_eV_per_atom": -1.051, "energy_above_hull_meV_per_atom": 26, "cohesive_energy_eV_per_atom": 5.54, "band_gap_eV": 0.0, "states_at_fermi_level_per_eV_per_atom": 0.38, "unenhanced_sommerfeld_coefficient_mJ_per_K2_per_mol_of_atoms": 0.88, "density_g_per_cm3": 12.68, "volume_Å3_per_atom": 19.29, "magnetic_order": "none", "formation_energy_with_spin_orbit_eV_per_atom": -1.021, "band_gap_with_spin_orbit_eV": 0.0, "states_at_fermi_level_with_spin_orbit_per_eV_per_atom": 0.38, "dimensions_of_bonding": 3, "is_polar": false, "nearest_neighbours_Å": {"Pt–Ga": 2.51, "La–Pt": 3.01}, "neighbours": {"La1": "10 Pt (2 at 3.01, 4 at 3.36 and 4 at 3.49 Å) and 6 Ga (2 at 3.13 and 4 at 3.49 Å)", "La2": "8 Pt at 3.07 to 3.22 Å and 5 Ga (2 at 3.17, 2 at 3.19 and 1 at 3.27 Å)", "Pt1": "2 Ga at 2.79 Å, 6 Pt (2 at 2.80 and 4 at 3.06 Å) and 4 La at 3.12 Å [cuboctahedron]", "Pt2": "3 Ga (2 at 2.51 and 1 at 2.73 Å), 3 Pt (1 at 2.80 and 2 at 2.81 Å) and 3 La (1 at 3.01 and 2 at 3.10 Å)", "Pt3": "4 Ga (1 at 2.56, 1 at 2.59 and 2 at 2.70 Å), 1 Pt at 2.76 Å and 4 La (2 at 3.07 and 2 at 3.49 Å)", "Pt4": "3 Ga (2 at 2.64 and 1 at 2.82 Å), 5 Pt (1 at 2.76, 2 at 2.81 and 2 at 3.06 Å) and 4 La (1 at 3.11, 1 at 3.22 and 2 at 3.36 Å)", "Ga1": "6 Pt at 2.59 to 2.79 Å and 3 La (1 at 3.13 and 2 at 3.17 Å)", "Ga2": "5 Pt at 2.51 to 2.82 Å, 5 La (2 at 3.19, 1 at 3.27 and 2 at 3.49 Å) and 2 Ga at 3.44 Å"}, "lowest_mixture_of_other_formulas": [{"formula": "La3Pt8Ga3", "space_group": "C2/m", "share_of_atoms": 0.5, "formation_energy_eV_per_atom": -1.066, "structure_is_from": "Alexandria"}, {"formula": "LaPt2Ga2", "space_group": "P4/nmm", "share_of_atoms": 0.357, "formation_energy_eV_per_atom": -1.074, "structure_is_by_analogy": true}, {"formula": "LaPt2Ga", "space_group": "Pnma", "share_of_atoms": 0.143, "formation_energy_eV_per_atom": -1.121, "structure_is_from": "Alexandria"}], "energy_above_that_mixture_meV_per_atom": 26}, "structure": {"cell": {"a": 16.316, "b": 4.262, "c": 9.573, "beta": 125.78}, "sites": [["La", "2a", 0, 0, 0], ["La", "4i", 0.3284, 0, 0.318], ["Pt", "2c", 0, 0, 0.5], ["Pt", "4i", 0.1243, 0, 0.8607], ["Pt", "4i", 0.3098, 0, 0.6913], ["Pt", "4i", 0.4866, 0, 0.7156], ["Ga", "4i", 0.131, 0, 0.4028], ["Ga", "4i", 0.3204, 0, 0.9684]], "relaxed_in": "r²SCAN", "before_relaxation": {"source": "a calculated one from the Alexandria database", "space_group": "C2/m", "cell": {"a": 16.414, "b": 4.299, "c": 9.568, "beta": 125.5}, "sites": [["La", "2a", 0, 0, 0], ["La", "4i", 0.3291, 0, 0.3185], ["Pt", "2c", 0, 0, 0.5], ["Pt", "4i", 0.1252, 0, 0.861], ["Pt", "4i", 0.308, 0, 0.6867], ["Pt", "4i", 0.4875, 0, 0.7185], ["Ga", "4i", 0.1297, 0, 0.402], ["Ga", "4i", 0.3197, 0, 0.9666]]}}, "notes_on_the_results": {"notes": ["The relaxed crystal is itself among the listed phases, one from Alexandria.", "No lower state came from starting with parallel spins."]}, "run_times": {"relaxation_and_ground_state": ["The learned potential PET-MAD, first guess at the structure, which DFT may not use (14 atoms): 14 s on 4 vCPUs (AMD EPYC).", "Our DFT code, r²SCAN single point, 2 runs (14 atoms): 20 s (135 k-points, light settings) and 22 s (40 k-points, spin-polarised) on 4 vCPUs (AMD EPYC).", "Our DFT code, r²SCAN single point, 3 runs (14 atoms): from 12 s (135 k-points, spin-polarised, light settings) to 19 s (360 k-points) on 16 vCPUs (AMD EPYC), summing to 45 s.", "Our DFT code, r²SCAN relaxation, 2 runs (14 atoms): 22 s (135 k-points, 6 steps) and 39 s (360 k-points, 5 steps) on 16 vCPUs (AMD EPYC).", "Our DFT code, r²SCAN single point with band energies (14 atoms, 160 k-points, bands at 241 k-points): 29 s on 16 vCPUs (AMD EPYC).", "Our DFT code, r²SCAN single point with density of states (14 atoms, 81 k-points, 648-point k-mesh for the density of states): 16 s on 16 vCPUs (AMD EPYC).", "Our DFT code, r²SCAN+SOC single point with density of states (14 atoms, 81 k-points, 648-point k-mesh for the density of states): 64 s on 16 vCPUs (AMD EPYC).", "Together these used 61 vCPU-minutes."]}}